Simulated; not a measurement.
{"property": "XPS core-level shifts at a defect", "host": "bixbyite Y₂O₃", "formula": "Y2O3", "space_group": "Ia-3", "defect": "Al on a site of Y next to F on a site of O", "symbol": "Al_Y–F_O(-1)", "charge": -1, "series": ["Core-level shifts of F in bixbyite Y₂O₃", "Core-level shifts of Al in bixbyite Y₂O₃"], "method": "Every value is calculated by DFT, and not measured, in the plane-wave PAW program VASP 6.6.1. The cell has 160 sites, on a lattice from r²SCAN in our DFT code, with one mean-value k-point, a cutoff of 410 eV and the PAW files Al_GW, F, O and Y_sv. The start is the lowest state of this charge in an earlier search of many sites, shapes and spins, in r²SCAN and HSE06. Its relaxation is in the meta-GGA r²SCAN, as a closed shell. That state's bonds, charges and core levels are used to choose at most three atoms, within 5.5 Å of the defect. On that structure, r²SCAN, the screened hybrid HSE06 and the GGA PBEsol give each one's binding energy as the difference of two total energies (ΔSCF), without and with a whole core hole. Its electron leaves the cell, the valence electrons relax, and the atoms and the other core electrons are held. The hole has no spin, and there is no spin–orbit coupling. Such an energy holds a constant of the PAW file, so only its shift is given, from a reference in the same supercell. Our own code aligns each cell with the perfect one by its far atoms' core levels, and takes out the potential of a charged defect's images, as Kumagai and Oba's point charges (Phys. Rev. B 89, 195205) in the crystal's calculated static permittivity. Bader charges are from critic2, with the smooth valence density summed in the whole density's basins, so they can differ from all-electron ones. The warm-ups start from neutral atoms' density, which in a charged cell draws a harmless warning from VASP's mixer (BRMIX).", "definitions": "A positive shift is to a higher binding energy. It's that between two peaks of one sample, with one Fermi level, in the limit of few defects. A defect that moves the Fermi level also moves all the peaks together, which isn't counted. A charged defect's own potential is counted, with no screening by free carriers or by a nearby defect of the other sign. The initial-state part is from the Kohn–Sham core level in the ground state, and the screening part is the rest, which is negative where the electrons screen the hole better than at the reference. The final state is the one that an SCF with a closed shell reached, and there are no satellites, widths or intensities. Few atoms lie beside a dilute defect, so a shift doesn't show that its peak could be seen. A small v is a vacancy.", "lab_check": "This method missed its lab check, whose mark was a mean miss of 25%. On 36 shifts of a host's atom with one or two known bonds changed, r²SCAN's mean miss was 0.63 eV, or 56% of the measured shifts' mean size (59% in HSE06 and 52% in PBEsol). Of the 34 that were measured at 0.3 eV or more, it gave 33 the right sign and 1 almost no shift, but it gave the smaller shift of Si–H in silicon the wrong sign. All are lines of O, C, Si, Ge or As, so no metal's line was checked, and none was measured at a lone defect in a bulk crystal. They are of the same bond at a surface, at an interface or in a film, where its strain, screening and charge differ. Our shift was too large in 13 of the 14 where our defect was charged (mostly O–H), and too small in 15 of the 22 where it was neutral. On 6 shifts between two forms of a guest, mostly in heavily doped or implanted samples, r²SCAN's mean miss was 2.55 eV (89%), with every sign right. Most of that miss is from two shifts in SiO₂ between forms of opposite charge, which it made about 2.5 times too large.", "known_error": "In our tests in r²SCAN, a cell about twice as large moved 35 shifts at 16 charged defects by a mean 0.02 eV (1.5% of their mean size) and at most 0.08, and 12 shifts at 6 neutral ones by a mean 0.04 eV (6%) and at most 0.15, at a deep defect in silicon. A cutoff of 600 eV with harder PAW files for the light elements moved 20 shifts by a mean 0.01 eV (0.7%). Like atoms' core levels in the perfect cells differ by up to 0.04 eV, and mostly by under 0.01, so a shift of under 0.1 eV means little. Searching 61 defects again, with three times the random moves, found a lower state at 7 of their 183 stable charges (4%).", "notes": ["In our tests on a few gas molecules, the frozen core of this PAW file for Al put two Al 2p shifts a mean 0.15 eV (12%) off all-electron ΔSCF's in PySCF."], "lines": [{"line": "F 1s", "atom": "F1", "which": "the defect's own F", "neighbours_in_r²SCAN": "3 Y at 2.26 to 2.38 Å and 2 O at 2.82 to 2.83 Å", "Bader_charge_in_r²SCAN_e": -0.85, "against": "the line of F_O(+1) in the same crystal", "shift_eV": {"r²SCAN": -1.16, "HSE06": -1.18, "PBEsol": -1.11}, "agreement_between_methods": "The three methods agree on the sign. They span 0.07 eV, or 6% of their mean size.", "parts_in_r²SCAN_eV": {"initial_state": -1.22, "screening": 0.06}, "alignment_and_images_included_in_r²SCAN_eV": -0.47, "reference_sites_in_r²SCAN": [{"neighbours": "4 Y at 2.35 to 2.48 Å and 5 O at 2.87 to 3.02 Å", "Bader_charge_e": -0.86}]}, {"line": "Al 2p", "atom": "Al2", "which": "the defect's own Al", "neighbours_in_r²SCAN": "3 O at 1.82 to 1.86 Å and 3 Y at 2.96 to 3.02 Å", "Bader_charge_in_r²SCAN_e": 1.39, "against": "the line of Al_Y(0) in the same crystal", "shift_eV": {"r²SCAN": -1.74, "HSE06": -1.73, "PBEsol": -1.51}, "agreement_between_methods": "The three methods agree on the sign. They span 0.23 eV, or 14% of their mean size.", "parts_in_r²SCAN_eV": {"initial_state": -1.22, "screening": -0.52}, "alignment_and_images_included_in_r²SCAN_eV": -0.21, "reference_sites_in_r²SCAN": [{"neighbours": "4 O at 1.85 to 1.89 Å", "Bader_charge_e": 2.48}]}, {"line": "Y 3d", "atom": "Y7", "which": "the Y whose bonds the defect changes most, or one of several such, which is on or near a site of its own, 2.3 Å from the nearest part of the defect", "neighbours_in_r²SCAN": "5 O at 2.18 to 2.32 Å and 1 F at 2.28 Å", "Bader_charge_in_r²SCAN_e": 2.22, "against": "the line of Y on the same kind of site in the perfect crystal", "no_value": {"r²SCAN": "With the core hole, the electrons didn't pass our tests of convergence."}}], "structure_in_r²SCAN": {"shape": "One F lies 0.31 Å from a 4-fold site of O, with 3 Y at 2.26 to 2.38 Å and 2 O at 2.82 to 2.83 Å. One Al lies between the sites, with 3 O at 1.82 to 1.86 Å and 3 Y at 2.96 to 3.02 Å. A 6-fold site of Y is empty, 2.57 Å from the F and 1.21 Å from the Al. Those two atoms are 3.71 Å apart. The empty site of Y is of kind 2 of 2, which has 6 O at 2.25 to 2.33 Å in the perfect crystal.", "largest_force_eV_per_Å": 0.03, "nearest_and_most_shifted_atoms": {"columns": "atom, x, y and z (Å from the defect's middle), Bader charge (e), and initial-state shift (eV; Al 2p, F 1s, O 1s and Y 3d) from its own site in the perfect crystal, or for one of the defect's own atoms from its reference", "rows": ["F1 -0.926 -1.213 -1.429 -0.85 -1.22", "Al2 0.883 0.926 1.009 +1.39 -1.22", "O3 1.509 -0.714 1.499 -1.58 -0.07", "O4 1.473 1.180 -0.708 -1.58 -0.07", "O5 -0.689 1.484 1.839 -1.59 -0.13", "Y6 0.418 -2.804 -2.297 +2.21 +0.04", "Y7 -2.344 0.367 -2.248 +2.22 -0.17", "Y8 -2.298 -2.390 0.114 +2.21 -0.14", "O9 -1.434 1.948 -1.059 -1.43 -0.71", "O10 -1.412 -1.457 1.838 -1.44 -0.75", "O11 -0.882 -3.951 -0.752 -1.47 -0.10", "O12 -3.636 -0.766 -0.742 -1.47 -0.15", "Y13 2.986 0.426 3.034 +2.09 -0.43", "Y14 2.966 2.892 0.186 +2.11 -0.37", "Y15 0.543 3.212 2.952 +2.11 -0.26", "O16 1.505 -1.128 -3.268 -1.47 -0.08", "O17 1.535 1.703 4.261 -1.46 -0.35", "Y18 0.344 -2.009 3.044 +2.20 -0.37", "O19 4.244 1.838 1.698 -1.46 -0.36", "O20 2.094 4.281 1.689 -1.45 -0.39"]}, "references": {"Al_Y(0)": "One Al lies on a 6-fold site of Y, with 4 O at 1.85 to 1.89 Å. The site of Y that holds Al is of kind 2 of 2, which has 6 O at 2.25 to 2.33 Å in the perfect crystal.", "F_O(+1)": "One F lies on a 4-fold site of O, with 4 Y at 2.35 to 2.48 Å and 5 O at 2.87 to 3.02 Å."}, "primitive_cell_Å": ["5.3045 5.3045 5.3045", "5.3045 -5.3045 -5.3045", "-5.3045 5.3045 -5.3045"], "supercell_matrix": [[-1, 1, 0], [0, -1, 1], [1, 2, 1]], "nearest_image_Å": 15}, "run_times": ["r²SCAN relaxation in VASP, with core levels and a triplet's single point, 3 runs (160 atoms): 1,263 to 2,032 s each on 16 vCPUs (AMD EPYC, Intel Xeon).", "r²SCAN relaxation of the perfect cell in VASP, with core levels and Bader charges (160 atoms): 566 s on 16 vCPUs (AMD EPYC).", "r²SCAN single point in VASP, and its Bader charges in critic2, 4 runs (160 atoms): 420 to 992 s each on 16 vCPUs (AMD EPYC, Intel Xeon).", "r²SCAN single points without a core hole and with each, in VASP, from a semilocal warm-up, 5 runs (160 atoms): 532 to 4,685 s each on 16 vCPUs (AMD EPYC, Intel Xeon).", "HSE06 single point without a core hole, in VASP, from a semilocal warm-up, 4 runs (160 atoms): 3,131 to 4,765 s each on 16 vCPUs (AMD EPYC).", "HSE06 single point with a core hole, in VASP, from a semilocal warm-up, 5 runs (160 atoms): 2,608 to 4,435 s each on 16 vCPUs (AMD EPYC, Intel Xeon).", "PBEsol single points without a core hole and with each, in VASP, from a semilocal warm-up, 4 runs (160 atoms): 437 to 2,215 s each on 16 vCPUs (AMD EPYC, Intel Xeon).", "PBEsol single point without a core hole, in VASP, from a semilocal warm-up (160 atoms): 256 s on 16 vCPUs (AMD EPYC)."]}